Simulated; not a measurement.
{"formula": "AgScSnSeS2", "space_group": "Cmcm", "property": "Mössbauer parameters", "of": {"nucleus": "119Sn"}, "method": {"name": "r²SCAN", "program": "dft", "known_error": "In our tests its isomer shifts missed 27 measured ones by 0.12 mm/s on average, and its splittings were typically a quarter off, and too large for tin(II)."}, "notes": ["The parameters are for atoms at rest. Velocities are for the γ ray of 23.87 keV. The splitting has the sign of eQVzz, for the excited level's tabulated quadrupole moment Q of −132 mb (Stone, IAEA, INDC(NDS)-0833, 2021).", "The isomer shift is against CaSnO₃ or SnO₂, from the density at the nucleus by a straight line that is fitted to the measured shifts of 27 sites. How well it ranks similar crystals hasn't been tested.", "Spin–orbit coupling is left out, which can move the gradients at and beside Sn. In our tests it moved some heavy elements' by next to nothing, and Bi's in Bi₂Se₃ by over half.", "Where the asymmetry is near 1, the signs and Vzz's axis say little.", "The remaining notes are on the crystal's structure and ground state.", "r²SCAN puts Cu's and Ag's filled d levels too high, so such a compound's gap is typically 0.6 to 1.1 eV too narrow, and can close."], "structure": {"cell": {"a": 3.821, "b": 14.02, "c": 10.424}, "sites": [["Ag", "4c", 0, 0.3455, 0.25], ["Sc", "4a", 0, 0, 0], ["Sn", "4c", 0, 0.6809, 0.25], ["Se", "4c", 0, 0.0429, 0.25], ["S", "8f", 0, 0.375, 0.0193]], "relaxed_in": "r²SCAN", "starting_structure": "a calculated one from the Open Quantum Materials Database"}, "values": {"sites": {"Sn": {"isomer_shift_mm_per_s": 3.13, "quadrupole_splitting_mm_per_s": -1.4, "Vzz_1e21_V_per_m2": 14.9, "asymmetry": 0.93, "Vzz_axis": "along c"}}}, "ground_state": {"method": "r²SCAN", "program": "dft", "energy_above_hull_meV_per_atom": 88, "magnetic_order": "none"}, "notes_on_the_results": {"notes": ["By Löwdin's projections, Sn's valence shell holds 1.76 s and 1.86 p electrons, of which the p orbital along the axis of Vzz holds 0.52 electrons, and the two across it 0.67 each on average. These counts move charge from anions to cations, so they compare only between sites with like neighbours, and to about 0.03 electron. In our tests an imbalance of under 0.2 electron followed the gradient poorly. In a few test crystals an s electron was worth about +3.6 mm/s of shift, and a p electron −0.4."]}, "run_times": {"this_property": ["r²SCAN single point with electric field gradients (12 atoms, 144 k-points): 13 s on 4 vCPUs (AMD EPYC).", "r²SCAN single point (12 atoms, 144 k-points): 23 s on 4 vCPUs (AMD EPYC).", "Together these used 2.4 vCPU-minutes."]}}